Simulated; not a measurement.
{"formula": "ZrCr5P3", "space_group": "P2_1/m", "property": "surface energy and work function", "of": {"face": "(0 0 1)", "terminations": ["Cr, with Cr at 0.14 Å and P at 0.79 Å beneath it as cut", "Zr, with Cr at 0.50 Å beneath it as cut"]}, "method": {"name": "r²SCAN on a slab", "program": "dft", "known_error": "In our r²SCAN tests on four faces of Fe and Ni, work functions were 0.25 to 1.0 eV too low, and Fe's mean surface energy matched measurement; other magnets' are untested."}, "notes": ["The slab was started in the crystal's magnetic order, and no other was tried at the face.", "The surface stress is rough: in our test on one face of a metal, it went from 0.8 to 1.9 N/m with the mesh and the thickness.", "The moments are sizes, for each element's outermost atoms, however deep those lie. Each is within a sphere whose radius is about 0.4 of its atom's shortest bond, so a change in that bond at the face changes the value by that alone.", "The cut breaks 23.4 Zr–Cr (3.10 to 3.19 Å), 15.6 Cr–Cr (2.81 to 2.90 Å), 11.7 Cr–P (2.29 to 2.49 Å) and 7.8 Zr–P (2.81 Å) bonds per nm², for the two new faces together.", "The slab's two sides differ, so its energy and stress are their means, and any pair of numbers is in the order of the terminations.", "The slab is bare and stoichiometric. A learned potential (PET-OMat) chose its cut and starting positions, from which r²SCAN relaxed it, with its middle held. A reconstruction may have been missed, and no other thickness was tried.", "The remaining notes are on the crystal's structure and ground state.", "r²SCAN puts the magnetic metals Cr, Fe and Co too low in energy beside many of their compounds, so one that has been made can seem unstable, most of all where that element is among its competing phases.", "r²SCAN can give a metal moments that are too large, or that the real one lacks, and can choose the wrong order.", "r²SCAN's large moments on Cr made several metals' volumes over 5% too large in our tests."], "structure": {"cell": {"a": 7.07, "b": 3.633, "c": 9.468, "beta": 99.87}, "sites": [["Zr", "2e", 0.1941, 0.25, 0.2789], ["Cr", "2e", 0.088, 0.25, 0.5928], ["Cr", "2e", 0.3723, 0.25, 0.0057], ["Cr", "2e", 0.4598, 0.25, 0.5778], ["Cr", "2e", 0.6828, 0.25, 0.2258], ["Cr", "2e", 0.8633, 0.25, 0.9932], ["P", "2e", 0.087, 0.25, 0.8344], ["P", "2e", 0.5699, 0.25, 0.8275], ["P", "2e", 0.7632, 0.25, 0.492]], "relaxed_in": "r²SCAN", "starting_structure": "a measured one from the Crystallography Open Database", "slab": {"atoms": 72, "thickness_A": 18.7, "surface_cell": {"a": 3.63, "b": 14.14, "gamma": 90.0}}}, "values": {"mean_surface_energy_J_per_m2": 1.81, "work_function_eV": [3.7, 2.94], "mean_tensile_surface_stress_averaged_over_directions_N_per_m": -0.6, "outer_atoms_move_out_from_slab_middle_A": [{"Cr": 0.07}, {"Zr": -0.32}], "moment_within_spheres_of_topmost_atoms_μB": [{"Cr": 2.98}, {"Cr": 3.29}], "their_moment_within_spheres_in_the_crystal_μB": [{"Cr": 1.5}, {"Cr": 2.53}]}, "ground_state": {"method": "r²SCAN", "program": "dft", "energy_above_hull_meV_per_atom": 6, "magnetic_order": "antiferromagnetic"}, "run_times": {"this_property": ["The learned potential PET-OMat, first guess at the structure, which DFT may not use (36 atoms): 9 s on 4 vCPUs (AMD EPYC).", "The learned potential PET-OMat, screening and relaxations of candidate slabs, 4 runs: from 60 s (at most 96 atoms, 1 face) to 3.2 min (at most 96 atoms, 5 faces) on 16 vCPUs, summing to 6.8 min.", "r²SCAN relaxation in a fixed cell, 3 runs (spin-polarised, cell with vacuum, 8 steps): from 3.5 min (36 atoms, 40 k-points) to 7.0 min (72 atoms, 30 k-points) on 16 vCPUs (AMD EPYC), summing to 15 min.", "r²SCAN single point, 6 runs (spin-polarised): from 1.8 min (36 atoms, 450 k-points) to 3.5 min (72 atoms, 60 k-points, cell with vacuum) on 16 vCPUs (AMD EPYC), summing to 16 min.", "Together these used 10 vCPU-hours.", "These runs were for 3 cuts of its faces together."]}}